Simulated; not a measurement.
{"formula": "CoIrGa2", "space_group": "Fm-3m", "property": "Bader charges", "method": {"name": "r²SCAN, with Bader's analysis of the density", "program": "our DFT code", "known_error": "In our tests on over 100 crystals, our DFT code's and VASP's mean charges of an element differed by 0.01 e in the median, and by about 0.3 e at most, in perchlorates, where our DFT code's match a calculation with all the electrons."}, "notes": ["A Bader charge is not an oxidation state: in a salt it's usually smaller, and in an alloy it also counts how the atoms share the space.", "Our own script averages the atoms' charges, and gives any maximum of the density on a bond between two like atoms of a non-metal or metalloid to those atoms.", "Electrons between the atoms, as in an electride, count as an atom's unless the density has a maximum there.", "The values leave out spin–orbit coupling.", "The remaining notes are on the crystal's structure and ground state.", "r²SCAN puts the magnetic metals Cr, Fe and Co too low in energy beside many of their compounds, so one that has been made can seem unstable, most of all where that element is among its competing phases.", "r²SCAN can give a metal moments that are too large, or that the real one lacks, and can choose the wrong order."], "structure": {"cell": {"a": 5.93}, "sites": [["Co", "4a", 0, 0, 0], ["Ir", "4b", 0.5, 0.5, 0.5], ["Ga", "8c", 0.25, 0.25, 0.25]], "relaxed_in": "r²SCAN", "starting_structure": "a calculated one from the Materials Project"}, "values": {"mean_charges_e": {"Co": 0.05, "Ir": -1.36, "Ga": 0.65}, "mean_basin_volumes_Å3": {"Co": 11.4, "Ir": 19.4, "Ga": 10.7}}, "ground_state": {"method": "r²SCAN", "program": "our DFT code", "energy_above_hull_meV_per_atom": 33, "magnetic_order": "antiferromagnetic"}, "run_times": {"this_property": ["Our DFT code, r²SCAN single point with Bader charges (8 atoms, 2,048 k-points, spin-polarised): 41 s on 16 vCPUs (AMD EPYC)."]}}